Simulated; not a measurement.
{"formula": "GdRhTe", "space_group": "F-43m", "property": "effective masses", "method": {"name": "r²SCAN without spin–orbit coupling or phonons, as the bare bands' conductivity masses, averaged over each edge's carriers at 300 K", "program": "The DFT code and BoltzTraP2 26.3.1", "known_error": "We have no test on magnets, whose masses depend strongly on the functional."}, "notes": ["The distance to the next band is the least at one k-point, among the states within 0.1 eV of the edge.", "A density-of-states mass is that of one band with both spins which would hold as many carriers.", "Spin–orbit coupling on its heavy atoms can change the masses markedly.", "Spin–orbit coupling splits a degenerate valence top, and in our tests on nine cubic crystals made the holes' density-of-states mass 1.8 times lighter.", "The moments are held in their order, which a real crystal may have lost at 300 K. Another order, even of nearly the same energy, can halve or double a heavy mass.", "The remaining notes are on the crystal's structure and ground state.", "r²SCAN can choose the wrong magnetic order, or give one to a crystal that really has none."], "caution": "Some of these results are doubtful; see the notes after them.", "structure": {"cell": {"a": 6.544}, "sites": [["Gd", "4a", 0, 0, 0], ["Rh", "4c", 0.25, 0.25, 0.25], ["Te", "4b", 0.5, 0.5, 0.5]], "relaxed_in": "r²SCAN", "starting_structure": "a calculated one from the Open Quantum Materials Database"}, "values": {"electron_mass_mₑ": 0.26, "electron_density_of_states_mass_mₑ": 0.14, "effective_density_of_conduction_states_at_300_K_per_cm3": 1.3e+18, "conduction_bottom_at": "Γ", "distance_to_the_next_conduction_band_of_its_spin_eV": 0.71, "distance_to_the_conduction_bottom_of_the_other_spin_eV": 0.34, "hole_mass_mₑ": 0.26, "hole_density_of_states_mass_mₑ": 0.5, "effective_density_of_valence_states_at_300_K_per_cm3": 8.8e+18, "valence_top_at": "Γ", "distance_to_the_next_valence_band_of_its_spin_eV": 0.0, "distance_to_the_valence_top_of_the_other_spin_eV": 0.22}, "ground_state": {"method": "r²SCAN", "program": "dft", "energy_above_hull_meV_per_atom": 0, "magnetic_order": "ferromagnetic"}, "notes_on_the_results": {"notes": ["Three bands of one spin meet at the valence top, to within 5 meV.", "The gap of these bands, 0.43 eV, is well under HSE06's, 0.79, but HSE06 can overstate the gaps of such compounds, so either may be the nearer.", "The real crystal may be a metal, without these band edges.", "The remaining notes are on the crystal's structure and ground state.", "In r²SCAN, a gap as narrow as this crystal's is often half the real one, or less."]}, "run_times": {"this_property": ["r²SCAN single point with band energies, 6 runs (3 atoms, 8×8×8 k-mesh, spin-polarised): from 12 s (bands at 35 k-points) to 19 s (bands at 320 k-points) on 4 vCPUs (AMD EPYC), summing to 92 s.", "BoltzTraP2, band interpolation and Boltzmann transport (3 atoms, 8 bands, 308 irreducible k-points): 21 s on 4 vCPUs (Intel Xeon).", "Together these used 7.5 vCPU-minutes."]}}